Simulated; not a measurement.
{"formula": "Fe7Co", "space_group": "Im-3m", "property": "magnetic moments under pressure", "method": {"name": "r²SCAN, from cells of slightly less and more volume with the shape and atoms relaxed, at 0 K", "program": "dft", "known_error": "In our tests of r²SCAN on three strongly magnetic metals, the net moment's fall with pressure was within 12% of the measured one in two of them, but three times too small in YFe₂, and in 29 crystals whose d ln m/d ln V was 1 or more, another meta-GGA found no magnetic order in half, and typically differed by a factor of two in the rest."}, "notes": ["The remaining notes are on the crystal's structure and ground state.", "r²SCAN puts the magnetic metals Cr, Fe and Co too low in energy beside many of their compounds, so one that has been made can seem unstable, most of all where that element is among its competing phases.", "r²SCAN can give a metal moments that are too large, or that the real one lacks, and can choose the wrong order."], "caution": "Some of these results are doubtful; see the notes after them.", "values": {"log_moment_slope_with_log_volume": 0.36, "hydrostatic_bulk_modulus_GPa": 205}, "structure": {"cell": {"a": 5.694}, "sites": [["Fe", "6b", 0, 0.5, 0.5], ["Fe", "8c", 0.25, 0.25, 0.25], ["Co", "2a", 0, 0, 0]], "relaxed_in": "r²SCAN", "starting_structure": "a calculated one from the Materials Project"}, "ground_state": {"method": "r²SCAN", "program": "dft", "energy_above_hull_meV_per_atom": 8, "magnetic_order": "ferromagnetic"}, "notes_on_the_results": {"notes": ["With 2% less and more volume (steps of 0.02 in ln V), and the shape and atoms relaxed, in the same magnetic order, the pressure changes by +4.25 and −3.96 GPa, which is a bulk modulus of 205 GPa.", "The integral of the spin density's size, which is 2.85 μB per atom, changes by −0.77% when squeezed and by +0.68% when stretched, so d ln m/d ln V is 0.36. The net moment changes by −0.081 and +0.063 μB per formula unit.", "Its elastic constants didn't settle whether the structure is mechanically stable, and these results are for it with its symmetry kept."]}, "run_times": {"this_property": ["r²SCAN relaxation in a fixed cell, 3 runs (8 atoms, 10×10×10 k-mesh, spin-polarised, 1 step): 6 to 7 s each on 16 vCPUs (AMD EPYC), summing to 19 s."]}}